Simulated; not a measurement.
{"formula": "Ca2Cu3Zn4", "space_group": "Fmmm", "property": "orbital make-up of the electronic states", "method": {"name": "r²SCAN, with Löwdin's projections of the states", "program": "our DFT code", "known_error": "In our tests on 61 crystals, our DFT code and VASP agreed within 0.05 eV on a centre and 1 point on a share nine times in ten, but another choice of orbitals often changes a share by 10 to 60% of itself, and typically moves a centre by 0.1 eV, or by 0.3 for an early metal's d and 0.7 for a metal's p."}, "notes": ["Our DFT code projects the states on free atoms' orbitals, made orthogonal by Löwdin's method, and our own script averages over energy, so counts and shares are approximate.", "A shell's centre is the mean energy of the middle 80% of its filled states, over all its element's atoms, and its marks are the means around their 10% and 90% points. Its count includes its share of the bonds, so a formally empty shell has one too.", "In our tests against measurement (in arXiv:1505.05245 and arXiv:2007.11150), r²SCAN put the d states of Zn and Cd 1.6 to 3.2 eV too high.", "Energies are from the Fermi level, and states are counted down to −12 eV, or −17 for Zn 3d. A shell may have gaps between its marks, so its centre is a mean and needn't be a level. Weight in a distant band can pull a mark far out, and the centre too.", "Densities of states are of both spins, and are converged to about 5%, except beside narrow peaks and in dips. Those at the Fermi level are averaged over about 0.1 eV, so beside a steep edge they take in its tail.", "The empty d shell of Ca is projected on for the shares, and not for the counts.", "The d shell of Ca is wide enough to take in part of the neighbours' states, so its weight at the Fermi level can be too high."], "caution": "Some of these results are doubtful; see the notes after them.", "structure": {"cell": {"a": 5.093, "b": 9.103, "c": 13.107}, "sites": [["Ca", "8i", 0, 0, 0.3663], ["Cu", "4a", 0, 0, 0], ["Cu", "8e", 0.25, 0.25, 0], ["Zn", "16m", 0, 0.1708, 0.1608]], "relaxed_in": "r²SCAN", "starting_structure": "a calculated one from the Alexandria database"}, "values": {"filled_shells": {"Cu 3d": {"electrons_per_atom": 9.8, "centre_eV": -3.24, "lower_mark_eV": -4.2, "upper_mark_eV": -2.4}, "Zn 3d": {"electrons_per_atom": 10.0, "centre_eV": -7.55, "lower_mark_eV": -7.8, "upper_mark_eV": -7.3}}, "states_at_the_fermi_level_per_eV_per_atom": 0.4, "mean_states_per_eV_per_atom_in_ranges_from_the_fermi_level": {"−1.5 to 0 eV": 0.37, "−0.3 to 0 eV": 0.33, "0 to 0.3 eV": 0.45, "0 to 1.5 eV": 0.4}, "shares_at_the_fermi_level_percent": {"Ca 3d": 29, "Cu 3d": 7, "Zn 3d": 1, "the rest": 63}, "states_at_the_fermi_level_per_eV_per_atom_of_its_element": {"Ca 3d": 0.51, "Cu 3d": 0.088, "Zn 3d": 0.007}}, "ground_state": {"method": "r²SCAN", "program": "our DFT code", "energy_above_hull_meV_per_atom": 72, "magnetic_order": "none"}, "notes_on_the_results": {"notes": ["Within 1.5 eV of the Fermi level the density of states, per eV and atom and averaged over about 0.1 eV, is highest (0.48) at +0.10 eV. Within 1.5 eV of the Fermi level it is lowest (0.31) at −1.45 eV.", "The rest of the states lies in shells that aren't named, such as most elements' outer s, or in no orbital, as between the atoms. At the Fermi level it is so large that the named shells are a poor description. Most metals' empty p shells aren't projected on, so their neighbours' counts and shares take in part of that weight."]}, "run_times": {"this_property": ["Our DFT code, r²SCAN single point with density of states, 2 runs (9 atoms, 9×9×9 k-mesh, 16×16×16 k-mesh for the density of states): 40 to 41 s each on 16 vCPUs (AMD EPYC).", "Of these, the runs added for the analysis of the shells (methods run: r²SCAN) used 11 vCPU-minutes.", "Of these, the runs added for the analysis of the Fermi level (methods run: r²SCAN) used 11 vCPU-minutes.", "A calculation may also rest on runs that weren't added for it."]}}